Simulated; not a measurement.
{"formula": "NaHoCl4", "space_group": "P2/c", "property": "band gap", "method": {"name": "HSE06, without phonons or spin–orbit coupling", "program": "our DFT code"}, "notes": ["HSE06's band edges were sought on its k-mesh, at points where the ground state's bands lie at or near their edges, and where its own levels pointed to a narrower gap. So a place that symmetry doesn't fix is usually taken from those bands, and is only rough.", "Real 4f levels can lie within the gap, and absorb light below it.", "Coordinates of k are in the reciprocal axes of the conventional cell.", "The remaining notes are on the crystal's structure and ground state.", "Ho is calculated as trivalent, with its 4f electrons held in the core, so their moment and levels are left out. Its PAW file is pslibrary's, regenerated with an added f projector that was set by agreement with VASP."], "caution": "The crystal's structure or ground state is in some doubt; see the notes after the results.", "values": {"band_gap_eV": 6.19, "gap_type": "indirect", "valence_top_at": "zone-boundary point k = (0, 0.5, 0)", "conduction_bottom_at": "near k = (0.05, 0, 0.44)", "least_direct_gap_eV": 6.29, "least_direct_gap_at": "near k = (0.07, 0.04, 0.4)"}, "structure": {"cell": {"a": 6.247, "b": 7.566, "c": 6.693, "beta": 91.27}, "sites": [["Na", "2e", 0, 0.1452, 0.25], ["Ho", "2f", 0.5, 0.6583, 0.25], ["Cl", "4g", 0.247, 0.1194, 0.5886], ["Cl", "4g", 0.2687, 0.3961, 0.0706]], "relaxed_in": "r²SCAN+rVV10", "starting_structure": "a guess, made by putting other elements into another crystal's structure, and relaxing or resizing it with learned potentials"}, "ground_state": {"method": "r²SCAN+rVV10", "program": "our DFT code", "energy_above_hull_meV_per_atom": 9, "band_gap_eV": 5.3, "magnetic_order_without_4f_moments": "none"}, "notes_on_the_results": {"notes": ["The remaining notes are on the crystal's structure and ground state.", "The crystal lies 9 meV per atom above another structure of this formula, one from the Materials Project in space group P-1."], "on_the_method": {"known_error": "In our tests on 19 halides to which it gave over 6 eV, HSE06 was 2 eV narrower than the measured gap on average."}}, "run_times": {"this_property": ["Our DFT code, HSE06 single point with band energies (12 atoms, 3×3×3 k-mesh, bands at 9 k-points): 2.5 min on 16 vCPUs (Intel Xeon)."]}}